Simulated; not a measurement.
{"formula": "Gd3YO6", "space_group": "Cmc2_1", "property": "band gap and magnetic moments under pressure", "method": {"name": "r²SCAN, from cells of slightly less and more volume with the shape and atoms relaxed, at 0 K", "program": "dft", "known_error": "In our tests of r²SCAN on nine mostly stiff crystals without moments, the gap's dE/d ln V was on average 1.0 eV from the measured one and its dE/dP 7 meV per GPa, though a soft crystal's error per GPa can be many times that, and those tests say nothing of a magnet's slopes."}, "notes": ["The remaining notes are on the crystal's structure and ground state.", "The gap in r²SCAN is typically 20 to 30% too narrow, by our tests.", "r²SCAN can choose the wrong magnetic order, or give one to a crystal that really has none."], "caution": "Some of these results are doubtful; see the notes after them.", "values": {"gap_slope_with_pressure_meV_per_GPa": null, "gap_slope_with_log_volume_eV": null, "least_direct_gap_slope_with_log_volume_eV": 0.45, "log_moment_slope_with_log_volume": 0.02, "hydrostatic_bulk_modulus_GPa": 132}, "structure": {"cell": {"a": 9.054, "b": 11.255, "c": 5.751}, "sites": [["Gd", "4a", 0, 0.1023, 0], ["Gd", "8b", 0.2008, 0.3876, 0.0547], ["Y", "4a", 0, 0.3372, 0.567], ["O", "4a", 0, 0.2774, 0.2086], ["O", "4a", 0, 0.484, 0.8416], ["O", "8b", 0.1609, 0.2411, 0.7661], ["O", "8b", 0.162, 0.0173, 0.273]], "relaxed_in": "r²SCAN", "starting_structure": "a calculated one from the Alexandria database"}, "ground_state": {"method": "r²SCAN", "program": "dft", "energy_above_hull_meV_per_atom": 82, "band_gap_eV": 4.21, "magnetic_order": "antiferromagnetic", "kind_of_order_is_decided_in_this_method": false}, "notes_on_the_results": {"notes": ["With 2% less and more volume (steps of 0.02 in ln V), and the shape and atoms relaxed, in the same magnetic order, the pressure changes by +2.76 and −2.52 GPa, which is a bulk modulus of 132 GPa. Each 1% of volume changes a by 0.42%, b by 0.31% and c by 0.27%.", "The r²SCAN gap changes by +31 meV when squeezed and by −55 meV when stretched. Those make no single slope, as the bottom of the conduction bands moves to another k-point when squeezed. The squeezed side alone gives a dE/d ln V of −1.55 eV and the stretched side −2.73, and neither counts as a result.", "The least direct gap changes by −10 meV when squeezed and by +8 meV when stretched, so its dE/d ln V is 0.45 eV and its dE/dP is −3.4 meV per GPa.", "The integral of the spin density's size, which is 2.12 μB per atom, changes by −0.04% when squeezed and by +0.04% when stretched, so d ln m/d ln V is 0.02.", "A small strain leads to a lower energy, so the structure may be unstable, and these results are for it with its symmetry kept.", "A slope of under 1 eV in the volume is within the method's error, so even its sign is unsure.", "The remaining notes are on the crystal's structure and ground state.", "Another structure of this formula, one from the Materials Project in space group R-3, lies 67 meV per atom below the crystal.", "The magnetic order is undecided, since the lowest states are too close to rank with confidence."]}, "run_times": {"this_property": ["r²SCAN relaxation in a fixed cell, 7 runs (20 atoms, 128 k-points, spin-polarised): from 95 s (3 steps) to 2.8 min (5 steps) on 16 vCPUs (AMD EPYC), summing to 16 min.", "r²SCAN single point with band energies, 3 runs (20 atoms, 128 k-points, bands at 36 k-points, spin-polarised): 49 to 56 s each on 16 vCPUs (AMD EPYC), summing to 2.6 min.", "Together these used 4.9 vCPU-hours."]}}